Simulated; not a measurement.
{"material": "amorphous Sb₂₈Ge₂₂Si₂₀Te₃₀", "nominal_atomic_percent": {"Ge": 22.0, "Sb": 28.0, "Si": 20.0, "Te": 30.0}, "how_its_cells_were_made": "A learned potential (a NEP) cooled 6 melts of about 100 atoms (starting temperature 1200 K) at 0.7 K/ps, under 0.3 GPa, and another, PET-MAD, annealed them. VASP, in r²SCAN+rVV10 without spin, then relaxed each glass's atoms and volume at 0 K. The melts were cooled under a load, which was chosen to bring six trial glasses near their measured densities. So fast a quench leaves more disorder than a real glass has, and the composition may really crystallise or unmix.", "cells": 6, "density": {"method": "The volume that VASP's r²SCAN+rVV10 gave after the learned potential's quench.", "known_error": "It was about 4% under the measured density in 32 chalcogenide glasses and films.", "g_per_cm3": 5.21}, "thermal_conductivity": {"method": "Calculated by the harmonic theory of Allen and Feldman, in r²SCAN+rVV10 without spin, by our plane-wave PAW DFT code. That relaxed each cell's atoms again at its volume, to 0.003 eV/Å, and found its force constants by perturbation theory, at 300 eV and Γ. They were interpolated to 4×4×4 wavevectors. The long-ranged forces of the Born charges are left out in every cell, where the filled and empty levels at that k-point, which may be a defect's, lie within 0.5 eV, and the levels there are smeared by 0.05 eV. A mode's diffusivity sums its couplings to the others by the heat flux, and we gave that sum's delta function a Gaussian's standard deviation of 0.38 to 0.41 meV, which is four spacings of the lower half of the modes. The modes have Bose–Einstein statistics, and the structure is frozen at every temperature. Anharmonicity, the long free paths of sound waves, any electrons' heat and a film's interfaces are left out.", "known_error": "It usually reads low, and it failed its check on changes. For about 35 chalcogenide glasses and films at room temperature, it gave a median of about 0.75 of the measured value, and 0.6 to 1.15 for eight in ten. Most bulk selenides read about 0.7, as did Ge₂Sb₂Te₅, the best-measured film, while one laboratory's films and two Te-rich glasses mostly read high. It followed the changes among bulk Ge–Ga–Se glasses, but among like tellurides it did worse than assuming none. Other temperatures are unchecked, and many such glasses soften or crystallise below 600 K.", "numerical_tests": "In tests on about ten chalcogenide cells, another k-point moved the value at 300 K by up to 4%, and the recommended 500 eV by about 1% at most. Leaving out the Born charges' forces lowered it by 2 to 6%. VASP's force constants, with our own sum, gave 7% more in one cell. Twice the atoms moved GeSe₂'s by −1 ± 3%.", "at_300_k_w_per_m_k": 0.156, "its_standard_error_over_the_cells": 0.005, "by_cell_at_300_k_w_per_m_k": {"1": 0.147, "2": 0.162, "3": 0.17, "4": 0.137, "5": 0.155, "6": 0.165}, "thermal_diffusivity_at_300_k_mm2_per_s": 0.12, "by_temperature_w_per_m_k": {"100 K": 0.143, "150 K": 0.151, "200 K": 0.154, "250 K": 0.155, "300 K": 0.156, "400 K": 0.157, "500 K": 0.157, "600 K": 0.157}}, "minimum_thermal_conductivity": {"method": "Cahill and Pohl's formula, for comparison, with the speeds of sound from Voigt's averages of VASP's r²SCAN+rVV10 elastic constants. For those a learned potential proposed how the ions follow a strain.", "known_error": "It reads high. For about 35 chalcogenides, the value at 300 K was a median 1.3 times the measured one, and 1.1 to 2.1 for eight in ten. Such cells' Young's moduli average about 14% under the measured ones, so the speeds are probably a little low.", "longitudinal_and_transverse_speeds_km_per_s": [2.97, 1.69], "at_300_k_w_per_m_k": 0.36, "at_high_temperature_w_per_m_k": 0.37}, "thermodynamics": {"method": "Our harmonic sums over the same r²SCAN+rVV10 modes of our DFT code, at constant volume.", "known_error": "They weren't checked against measurements. They leave out anharmonicity, expansion, the glass transition and the configurational entropy.", "heat_capacity_j_per_g_k": {"100 K": 0.183, "150 K": 0.215, "200 K": 0.233, "250 K": 0.243, "300 K": 0.249, "400 K": 0.256, "500 K": 0.259, "600 K": 0.261}, "vibrational_entropy_at_300_k_j_per_k_and_mole_of_atoms": 40.5, "zero_point_energy_mev_per_atom": 28.4}, "vibrations": {"method": "Our sums over the same harmonic r²SCAN+rVV10 modes and Allen–Feldman diffusivities of our DFT code, with the cells pooled. A participation ratio is 1 where all atoms share a mode's energy equally.", "known_error": "They weren't checked against measurements. In four cells of various glasses, VASP's wavenumbers agreed within about 5 cm⁻¹ (root mean square). So small a cell describes the lowest band poorly, and overstates a localised mode's participation ratio.", "columns": ["per cent of the modes", "their mean diffusivity in mm²/s", "per cent of the conductivity at 300 K", "their mean participation ratio at Γ"], "by_wavenumber_per_cm": {"0 to 50": [14.6, 0.326, 42.1, 0.34], "50 to 100": [30.1, 0.168, 44.6, 0.39], "100 to 150": [14.9, 0.061, 7.9, 0.22], "150 to 200": [14.8, 0.03, 3.8, 0.14], "200 to 250": [7.3, 0.013, 0.7, 0.08], "250 to 300": [3.4, 0.008, 0.2, 0.05], "300 to 350": [6.8, 0.01, 0.5, 0.05], "350 to 400": [4.2, 0.008, 0.2, 0.04], "400 to 450": [1.7, 0.002, 0.0, 0.05], "450 to 500": [2.1, 0.001, 0.0, 0.03], "500 to 550": [0.1, 0.0, 0.0, 0.03]}}, "run_times": ["r²SCAN+rVV10 relaxation, perturbation theory and Allen–Feldman sums in our DFT code, 6 runs (100 atoms): 789 to 879 s each on 16 vCPUs (AMD EPYC)."]}